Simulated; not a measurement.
{"film": "amorphous In–W–Zn oxide (In:W:Zn = 3:1:2)", "defect": "an oxygen vacancy", "series": "Oxygen vacancies in amorphous In–W–Zn oxide (In:W:Zn = 3:1:2), from site to site", "method": "Plane-wave PAW DFT in our DFT code, at the one k-point (¼, ¼, ¼) and at the film's own fixed lattice. r²SCAN found the structures, with the middle of a smooth cutoff at 330 eV in the searches and then at 540 eV. HSE06, DD-PBE0 and HISS are single points at those structures, at 510 eV. DD-PBE0 has 1/ε∞ = 0.254 of exact exchange, by the film's calculated ε∞, and HISS is a double range-separated hybrid. An even number of electrons was relaxed without spin, and then tested for a lower magnetic state in r²SCAN, but in the hybrids' single points only at saddles with a narrow gap, and where W has about a fifth or more of r²SCAN's highest filled level. \"HSE06, relaxed\" is no single point, but has each structure converged again in HSE06. At each charge DFT relaxed starting structures about the site, and for a full shell that stayed there a learned potential proposed more. The lowest form at the site was taken, which needn't be the lowest in the cell. Where hops were searched, it then settled, step by step, into any lower minimum that it reaches with its electrons kept, either over less than 0.2 eV or, if that minimum is no hop away, by a way no higher than its lowest hop. Values are for the settled form unless they say otherwise. No search was made for single electrons on one or two W ions, which r²SCAN may not hold. A vacancy lies at that O site of the perfect film which is left over when all O are matched to those by the least movement, so it can move while trapped electrons stay on some of the same metals. An ionised one often settles at another site, and its main level then includes that move. Annealing, which wasn't done, would let an ionised one find lower sites and the glass close up further about it, and so raise its levels. Where no other start held two electrons, some moved metals or an O by 1 to 3 Å to make room for them, and how fast such a form arises is unknown. A formation energy has the Fermi level at the conduction edge, counts O from ½O₂ and H from ½H₂ at rest, and has Kumagai and Oba's correction for a charge's images. A level (q/q′) is the Fermi level at which those charges tie. Levels are counted from the same method's conduction edge in the perfect cell, with its atoms at rest, so a negative one is in the gap and a positive one in the band. That edge is at Γ, from a 2×2×2 mesh. Electrons that spread over more than a quarter of the atoms are the band's, and give no value. Atoms' shares and charges, lengths and harmonic wavenumbers are r²SCAN's. A free energy adds the ideal gas and three modes for each atom that comes or goes, and no other change in the film's vibrations or edges. To see whether the glass itself had relaxed, each full shell's form was undone, with any missing O put back in the best of up to 25 holes. A form one hop away wasn't, and may include such a gain. It's the end of one of the lowest few hops, and others may end lower. A metal counts as bonded to O and to H within 2.65 and 2.45 Å for In, 2.55 and 2.25 Å for W and 2.5 and 2.25 Å for Zn. A bond to O is broken or made if it passes that by 0.15 Å on both sides. Coordinates are in Å from the O, the vacant site, the H or the middle of two H.", "film's_making": "The film is modelled by 6 cubic and periodic cells of 155 atoms, with no surface and no hydrogen of their own. They're fully oxidised (In at +3, W at +6, Zn at +2), so no cation dopes them, and they have no carriers. A learned potential cooled each from a melt, at 30 K/ps from 1,900 to 700 K, at no pressure. Its cations began mixed at random, and cells so small can't show whether they would separate. r²SCAN relaxed the cells to zero pressure, though a cube keeps a shear stress, mostly of 1 to 2 GPa, and aged them: it put a vacancy (neutral, and +2) or a proton at each O, or a hydride beside each metal atom, relaxed, undid that and relaxed again, and kept forms that were over 0.04 eV lower with no O–O or metal–metal bond. A wider search can still find lower ones. A sputtered or ALD film isn't made so, and its structure may differ.", "known_errors": "A random sample of defects was repeated, across some tens of amorphous oxides of In or Sn with various other cations. At the same structures, 34 r²SCAN levels differed in VASP by 0.03 eV, and 70 formation energies by 0.05 (root mean squares; 2 and 4% of the gap). From each method's conduction edge, 136 levels lay on average 0.53 eV higher in r²SCAN than in the RPA with G₀W₀'s edge, and 0.38 higher in HSE06 (20 and 14% of G₀W₀'s gap). DD-PBE0's and HISS's differed from the RPA's by 2 and 4% of it (root mean squares), though their gaps are 19 and 23% wider. None of those was a one-electron level, or that of a hydroxyl's own search. The following tests are of the same methods in amorphous In–Ga–Zn oxides, and not in this film. At 34 sites r²SCAN's search was repeated with twice the effort and another seed. Of their 60 forms, 49 kept their energy within 0.05 eV. Seven came out lower, by up to 0.4 eV (about 30% of r²SCAN's gap), and four higher, by up to 0.75. Forms in five compositions were relaxed again in cells eight times as large, in r²SCAN at the lower cutoff and with no new search. Some bare vacancies then gave their electrons to the band, and fell by 0.4 to 1.5 eV (30% of r²SCAN's gap or more), so the small cell can hold forms that a film wouldn't. They were all three neutral ones whose filled level lay within 0.3 eV of the conduction edge, three of 13 from there to 0.7, and seven of nine at +1 within 0.6, but none of 13 deeper forms. With electrons kept at the defect, 39 levels moved by 0.05 eV (root mean square; 4% of that gap), and 81 formation energies by 0.06, but 20 others, in which more than five atoms move over 0.5 Å, by 0.18 (15%). Where the ionised vacancy barely stays at its site, how far it settles depends on the search. ", "lab_check": "Nothing that this method gives for defects in this film has been checked against measurements. Against six measured amorphous oxides with Sn or Mg, HSE06's gaps were on average 31% too narrow, and HISS's and DD-PBE0's 12 and 15% off (root mean squares). What follows is of the same method in oxides of In, Ga and Zn alone. We found no measured thermodynamic level or formation energy of this defect in an amorphous film, so those and their trends with composition are unchecked. In crystalline ZnO, each method makes the vacancy deep, with no stable +1 charge, as is observed. Its filled level's depth there was 32% (1.0 eV) less than its absorption peak's energy in HSE06, which misses our bar of 0.8 eV, and 9 to 11% less in DD-PBE0 and HISS. With no bar set, 53 neutral vacancies' filled levels in amorphous InGaZnO₄ were compared with the mean optical depths of states in two sorts of transistor, which were put down to vacancies only by comparison with DFT. On average HSE06's were 17 and 31% too shallow, DD-PBE0's 36 and 13% too deep, and HISS's within 15%. HSE06's gap of amorphous InGaZnO₄ is 21% under measured ones, and DD-PBE0's and HISS's are 8 to 9% over.", "cell": {"atoms": "In30 W10 Zn20 O95", "side_Å": 12.83, "film's_density_g/cm³": 6.67}, "site": "cell 1, site 132 (In3Zn), an O that was chosen at random, apart from its cell's others", "that_O_in_the_perfect_film": {"its_metals_(and_how_many_O_each_has)": "Zn at 2.04 Å (4 O), In at 2.07 Å (5 O), In at 2.17 Å (6 O), In at 2.31 Å (5 O)", "Bader_charge_e": -1.27, "electron's_potential_energy_over_the_mean_at_O_eV": 0.59, "atoms_within_3.5_Å_xyz": "O 0.00 0.00 0.00; Zn -0.34 0.07 -2.01; In 1.55 -0.69 1.19; In -1.69 -1.32 0.35; In 0.87 2.13 -0.07; O -2.24 -0.26 -1.51; O -0.23 -2.11 1.78; O 0.29 1.85 -2.04; O 2.67 1.10 0.51; O -0.79 -2.70 -1.03; O 2.36 -0.65 -1.77; O -2.83 0.35 1.20; O 0.92 0.22 2.97; O -2.10 2.75 -0.31"}, "cell's_gap_eV": {"r²SCAN": 1.93, "HSE06": 3.01, "DD-PBE0": 3.77, "HISS": 3.9, "HSE06, relaxed": 3.03}, "calculated_static_permittivity_in_the_correction": 18.7, "charges": [{"charge": "+2", "starting_structures": "27, of which 1 went to another place or bonding", "film's_change": {"furthest_move": "O by 0.53 Å", "move_over_0.5_Å": "1 O", "bonds_broken": "1 In–O", "bonds_made": "1 In–O and 1 Zn–O"}, "atoms_within_3.5_Å_xyz": "Zn -0.13 -0.13 -2.16; O -1.98 -0.35 -1.35; In -1.82 -1.57 0.44; In 0.91 2.28 -0.02; In 1.73 -0.79 1.64; O 0.19 1.70 -1.84; O 2.35 0.81 0.35; O -0.17 -1.89 1.71; O 1.91 -0.79 -1.97; O -2.60 0.30 1.24; O -0.75 -2.75 -0.97; O 0.90 0.43 3.05; Zn -3.05 1.20 -0.74; O -2.04 2.79 -0.27", "formation_energy_eV": {"r²SCAN": 4.05, "HSE06": 4.25, "DD-PBE0": 4.96, "HISS": 5.26, "HSE06, relaxed": 4.3}, "of_which_the_images'_correction_in_r²SCAN_eV": 0.29, "a_lower_form_one_hop_away": {"hop": "the vacancy moves", "barrier_in_r²SCAN_eV": 0.69, "formation_energy_eV": {"r²SCAN": 3.16, "HSE06": 3.42, "DD-PBE0": 4.13, "HISS": 4.43, "HSE06, relaxed": 3.44}}}, {"charge": "+1", "starting_structures": "4, of which 1 gave electrons to the conduction band", "trapped_electrons": {"of_the_highest_filled_level": "In with 4 O has 24% (and gains 0.39 e), Zn with 4 O has 5% (and gains 0.04 e), In with 5 O has 5% (and gains 0.11 e)", "closest_of_those_metals": "Zn–In at 3.34 Å, against 3.06 in the perfect film"}, "film's_change": {"furthest_move": "O by 0.40 Å", "bonds_made": "1 Zn–O"}, "trapped_electrons'_Kohn–Sham_level_eV": {"r²SCAN": -0.5, "HSE06": -0.92, "DD-PBE0": -1.6, "HISS": -1.29, "HSE06, relaxed": -1.11}, "formation_energy_eV": {"r²SCAN": 4.12, "HSE06": 4.12, "DD-PBE0": 4.5, "HISS": 4.85, "HSE06, relaxed": 4.13}, "of_which_the_images'_correction_in_r²SCAN_eV": 0.07}, {"charge": "0", "starting_structures": "35", "trapped_electrons": {"of_the_highest_filled_level": "In with 4 O has 25% (and gains 0.78 e), Zn with 3 O has 12% (and gains 0.21 e)", "closest_of_those_metals": "In–Zn at 3.05 Å, against 3.79 in the perfect film"}, "film's_change": {"furthest_move": "Zn by 0.42 Å", "bonds_made": "1 In–O"}, "atoms_within_3.5_Å_xyz": "In 1.38 -0.64 0.85; Zn -0.11 -0.17 -1.77; In -1.78 -1.50 0.46; O -2.09 -0.34 -1.33; In 1.03 2.28 -0.08; O 0.27 1.70 -1.88; O -0.40 -2.09 1.93; O 0.89 0.20 2.82; O -2.70 0.29 1.30; O 2.76 1.17 0.45; O -0.81 -2.78 -0.95; O 2.39 -0.64 -1.88; Zn -3.13 1.17 -0.69; O -2.12 2.76 -0.29", "trapped_electrons'_Kohn–Sham_level_eV": {"r²SCAN": -0.88, "HSE06": -1.4, "DD-PBE0": -2.1, "HISS": -1.8, "HSE06, relaxed": -1.48}, "formation_energy_eV": {"r²SCAN": 3.81, "HSE06": 3.51, "DD-PBE0": 3.54, "HISS": 3.93, "HSE06, relaxed": 3.51}, "a_lower_form_one_hop_away": {"hop": "the vacancy moves", "barrier_in_r²SCAN_eV": 1.69, "formation_energy_eV": {"r²SCAN": 3.5, "HSE06": 3.33, "DD-PBE0": 3.36, "HISS": 3.81, "HSE06, relaxed": 3.31}}}], "level_(+2/0)_from_the_conduction_edge_eV": {"r²SCAN": -0.12, "HSE06": -0.37, "DD-PBE0": -0.71, "HISS": -0.67, "HSE06, relaxed": -0.4}, "that_level_with_the_lower_forms_one_hop_away_eV": {"r²SCAN": 0.17, "HSE06": -0.05, "DD-PBE0": -0.39, "HISS": -0.31, "HSE06, relaxed": -0.06}, "stable_charge_at_the_conduction_edge,_before_any_hop": {"r²SCAN": "0", "HSE06": "0", "DD-PBE0": "0", "HISS": "0", "HSE06, relaxed": "0"}, "those_methods_agree_on_it": true, "levels_with_every_charge_at_the_chosen_site_eV": {"(+2/+1)": {"r²SCAN": 0.07, "HSE06": -0.12, "DD-PBE0": -0.46, "HISS": -0.41, "HSE06, relaxed": -0.17}, "(+1/0)": {"r²SCAN": -0.32, "HSE06": -0.61, "DD-PBE0": -0.96, "HISS": -0.92, "HSE06, relaxed": -0.62}}, "correlation_energy_U_there,_the_second_electron's_level_less_the_first's_eV": {"r²SCAN": -0.39, "HSE06": -0.48, "DD-PBE0": -0.5, "HISS": -0.51, "HSE06, relaxed": -0.45}, "notes": ["At charge +1, in r²SCAN, the highest filled level lies over the conduction edge or within 0.6 eV of it, so in a larger cell the band may take its electrons.", "In r²SCAN, the other charge is the stable one after that hop."], "note_on_the_runs": "A run of rough relaxations has up to four, with the time of all and the steps of the longest.", "run_times": ["rough r²SCAN relaxations of a search, in our DFT code, 23 runs (154 to 155 atoms): 110 to 1,624 s each on 4 vCPUs (AMD EPYC, Intel Xeon).", "relaxations with a learned potential, and not DFT, 2 runs (154 atoms): 6 to 7 s each on one shared H100.", "r²SCAN relaxation and single point, in our DFT code, 4 runs (154 to 155 atoms): 236 to 1,154 s each on 8 vCPUs (AMD EPYC, Intel Xeon).", "single points in HSE06, DD-PBE0, HISS, with the search for lower states, in our DFT code, 4 runs (154 to 155 atoms): 58 to 200 s each on one H100.", "HSE06 relaxation and single point, in our DFT code, 4 runs (154 to 155 atoms): 25 to 60 s each on one H100.", "the molecule O₂ in each method, in our DFT code (2 atoms): 59 s on one H200.", "r²SCAN force constants by finite differences, in our DFT code (155 atoms): 242 s on 8 vCPUs (AMD EPYC).", "single points in r²SCAN, HSE06, DD-PBE0, HISS, with the search for lower states, in our DFT code (155 atoms): 127 s on one H100.", "single points in HSE06, with the search for lower states, in our DFT code (155 atoms): 38 s on one H100."]}